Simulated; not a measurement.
{"formula": "Rb2NaSbCl6", "space_group": "Fm-3m", "property": "electric field gradients and quadrupole couplings", "method": {"name": "r²SCAN+rVV10", "program": "dft", "known_error": "In our tests on 74 crystals, 83 quadrupole couplings of various elements lay typically 10% from the measured ones, and within 25% four times in five, though small ones can be far off."}, "notes": ["The gradients are for atoms at rest. Vzz is the tensor's principal value of largest size. A coupling is the size of eQVzz/h, for the isotope's tabulated quadrupole moment Q (Stone, IAEA, INDC(NDS)-0833, 2021).", "Spin–orbit coupling is left out, which can move the gradients at and beside Sb. In our tests it moved some heavy elements' by next to nothing, and Bi's in Bi₂Se₃ by over half.", "The remaining notes are on the crystal's structure and ground state.", "The gap of a halide in r²SCAN+rVV10 is typically 25 to 35% too narrow, by our tests."], "values": {"sites": {"Rb": {"Vzz_1e21_V_per_m2": 0.0}, "Na": {"Vzz_1e21_V_per_m2": 0.0}, "Sb": {"Vzz_1e21_V_per_m2": 0.0}, "Cl": {"Vzz_1e21_V_per_m2": 9.4, "asymmetry": 0.0, "Vzz_axis": "along ⟨100⟩ (along its bonds to Na and Sb)", "isotope": "35Cl", "quadrupole_coupling_size_MHz": 18.6, "highest_NQR_line_MHz": 9.28}}}, "structure": {"cell": {"a": 10.58}, "sites": [["Rb", "8c", 0.25, 0.25, 0.25], ["Na", "4a", 0, 0, 0], ["Sb", "4b", 0.5, 0.5, 0.5], ["Cl", "24e", 0.2517, 0, 0]], "relaxed_in": "r²SCAN+rVV10", "starting_structure": "a calculated one from the Materials Project"}, "ground_state": {"method": "r²SCAN+rVV10", "program": "dft", "energy_above_hull_meV_per_atom": 29, "magnetic_order": "none"}, "notes_on_the_results": {"notes": ["Among the atoms of Cl, Vzz lies along 3 different directions.", "By Löwdin's projections, Cl's p orbital along the axis of Vzz holds 1.72 electrons, and the two across it 1.94 each on average. These counts move charge from anions to cations, so they compare only between sites with like neighbours, and to about 0.03 electron. In our tests such counts followed large changes of a gradient, but not always those of about 10%.", "The remaining notes are on the crystal's structure and ground state.", "Another structure of this formula, one from Alexandria in space group P2_1/c, lies 19 meV per atom below the crystal."]}, "run_times": {"this_property": ["r²SCAN+rVV10 single point with electric field gradients (10 atoms, 5×5×5 k-mesh): 21 s on 4 vCPUs (Intel Xeon).", "r²SCAN+rVV10 single point (10 atoms, 5×5×5 k-mesh): 15 s on 4 vCPUs (Intel Xeon).", "Together these used 2.4 vCPU-minutes."]}}